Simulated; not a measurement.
{"formula": "Sr2LaCu2GaO7", "space_group": "Ima2", "property": "surface energy and band edges", "of": {"face": "(3 1 0)", "terminations": ["Cu, with Sr at 0.93 Å beneath it as cut", "Cu, with Ga at 0.40 Å beneath it as cut"]}, "method": {"name": "r²SCAN on a slab, with HSE06 for the band edges that are marked so", "program": "dft", "known_error": "Magnets with a gap are untested, and on ten faces of other crystals ionisation energies were on average 0.8 eV too low in r²SCAN and 0.4 eV off in HSE06, and up to 1.7 and 1.1 too low."}, "notes": ["The slab was started in the crystal's magnetic order, and no other was tried at the face.", "The band edges given are the crystal's own.", "The surface stress is rough: in our test on one face of a metal, it went from 0.8 to 1.9 N/m with the mesh and the thickness.", "The moments are sizes, for each element's outermost atoms, however deep those lie. Each is within a sphere whose radius is about 0.4 of its atom's shortest bond, so a change in that bond at the face changes the value by that alone.", "The cut isn't flat, but goes round some atoms.", "The slab's two sides differ, so its energy and stress are their means, and any pair of numbers is in the order of the terminations.", "The slab's atoms weren't shaken in DFT, so any distortion that orders the orbitals at the face may have been missed. In our tests with a U on six faces whose ions have a choice of orbitals, shaking lowered two surface energies, by 12 and 23%.", "The slab is bare and stoichiometric. A learned potential (PET-OMat) chose its cut and starting positions, from which r²SCAN relaxed it, with its middle held. A reconstruction may have been missed.", "The remaining notes are on the crystal's structure and ground state.", "r²SCAN can choose the wrong magnetic order, or give one to a crystal that really has none."], "caution": "Some of these results are doubtful; see the notes after them.", "structure": {"cell": {"a": 23.091, "b": 5.568, "c": 5.45}, "sites": [["Sr", "8c", 0.1532, 0.0179, 0], ["La", "4a", 0, 0, 0.0038], ["Cu", "8c", 0.078, 0.5012, 0.0041], ["Ga", "4b", 0.25, 0.5707, 0.9656], ["O", "4b", 0.25, 0.6263, 0.6219], ["O", "8c", 0.0679, 0.2481, 0.2528], ["O", "8c", 0.071, 0.7502, 0.7547], ["O", "8c", 0.1777, 0.0481, 0.5291]], "relaxed_in": "r²SCAN", "starting_structure": "a calculated one from the Materials Project", "slab": {"atoms": 130, "thickness_A": 22.6, "surface_cell": {"a": 5.45, "b": 14.51, "gamma": 79.2}}}, "values": {"mean_surface_energy_J_per_m2": 1.19, "ionisation_energy_eV": [4.0, 4.07], "electron_affinity_eV": [3.58, 3.65], "ionisation_energy_hse06_eV": [5.09, 5.18], "electron_affinity_hse06_eV": [2.43, 2.53], "work_function_eV": [3.54, 3.62], "mean_tensile_surface_stress_averaged_over_directions_N_per_m": -0.1, "outer_atoms_move_out_from_slab_middle_A": [{"Cu": -0.73}, {"Cu": -0.63}], "moment_within_spheres_of_topmost_atoms_μB": [{"Cu": 0.15}, {"Cu": 0.16}], "their_moment_within_spheres_in_the_crystal_μB": [{"Cu": 0.51}, {"Cu": 0.51}]}, "ground_state": {"method": "r²SCAN", "program": "dft", "energy_above_hull_meV_per_atom": 0, "magnetic_order": "antiferromagnetic"}, "notes_on_the_results": {"notes": ["The slab has no gap. That may be because its faces have states of their own or charge passes between them, but also because its d or f electrons have filled other orbitals than in the crystal, so all its values are doubtful.", "HSE06 was run on a mesh that is coarse for a slab with no gap, so its band edges are less sure.", "The cut breaks 9.0 Sr–O (2.47 to 2.79 Å), 5.2 Cu–O (1.95 to 1.97 Å), 5.2 La–O (2.49 to 2.55 Å) and 1.3 Ga–O (1.83 Å) bonds per nm², besides 2.6 Sr–O (3.21 Å) contacts, for the two new faces together.", "Another cut of this face gives 1.17 J/m², as the mean of its two sides.", "The remaining notes are on the crystal's structure and ground state.", "Without a U, the gap in r²SCAN of a compound with moments on an open d shell can be several times too narrow."]}, "run_times": {"this_property": ["The learned potential PET-OMat, first guess at the structure, which DFT may not use (26 atoms): 16 s on 4 vCPUs (Intel Xeon).", "The learned potential PET-OMat, screening and relaxations of candidate slabs, 5 runs: from 70 s (at most 96 atoms, 1 face) to 4.3 min (at most 200 atoms, 6 faces) on 16 vCPUs, summing to 12 min.", "r²SCAN single point, 24 runs (spin-polarised): from 43 s (26 atoms, 96 k-points) to 16 min (130 atoms, 12 k-points, cell with vacuum) on 16 vCPUs, summing to 2.4 h.", "r²SCAN single point, 7 runs (spin-polarised, cell with vacuum): from 12 min (130 atoms, 40 k-points) to 45 min (156 atoms, 28 k-points) on 32 vCPUs, summing to 2.4 h.", "r²SCAN single point (26 atoms, 9 k-points, spin-polarised, cell with vacuum): 37 s on 4 vCPUs (AMD EPYC).", "r²SCAN relaxation in a fixed cell, 8 runs (spin-polarised, cell with vacuum): from 40 s (26 atoms, 20 k-points, 5 steps) to 13 min (104 atoms, 15 k-points, 5 steps) on 16 vCPUs (AMD EPYC), summing to 38 min.", "r²SCAN relaxation in a fixed cell, 3 runs (spin-polarised, cell with vacuum): from 10 min (130 atoms, 21 k-points, 6 steps) to 19 min (156 atoms, 15 k-points, 7 steps) on 32 vCPUs (AMD EPYC), summing to 41 min.", "HSE06 single point with band energies (26 atoms, 25 k-points, bands at 5 k-points, spin-polarised): 2.6 min on 16 vCPUs (AMD EPYC).", "r²SCAN single point with band energies (26 atoms, 25 k-points, bands at 1 k-point, spin-polarised): 56 s on 4 vCPUs (AMD EPYC).", "r²SCAN single point with band energies, 2 runs (spin-polarised): 27 s (26 atoms, 64 k-points, bands at 1 k-point) and 3.4 min (52 atoms, 36 k-points, bands at 38 k-points, cell with vacuum) on 16 vCPUs (AMD EPYC).", "HSE06 single point (104 atoms, 6 k-points, spin-polarised, cell with vacuum): 24 min on 32 vCPUs (Intel Xeon).", "HSE06 single point, 3 runs (spin-polarised, cell with vacuum): from 2.1 min (26 atoms, 9 k-points) to 31 min (78 atoms, 8 k-points) on 16 vCPUs (AMD EPYC), summing to 63 min.", "Together these used 182 vCPU-hours.", "These runs were for 7 cuts of its faces together."]}}